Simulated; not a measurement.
{"formula": "NiTe6O13", "space_group": "R-3", "property": "lattice thermal conductivity", "of": {"temperature_K": 600}, "method": {"name": "the phonons' Boltzmann equation with three-phonon, four-phonon and isotope scattering but none by spins, and wave-like tunnelling between branches, on forces from r²SCAN+U", "program": "The DFT code, phono3py 4.13 and FourPhonon 1.3, with our own scripts for the force constants", "known_error": "In our test of r²SCAN near 300 K on 7 crystals with such strongly damped phonons, it was typically a factor of 1.4 from the measured value, and mostly too low. None of those was a metal or a magnet, or held hydrogen."}, "notes": ["The conductivity is a mean over directions, for the perfect lattice as it is at 0 K, whether or not that survives to this temperature.", "The force constants were fitted to the forces in 48 randomly displaced supercells, with Born charges found by perturbation theory with PBEsol+U, on the crystal as relaxed in that, with a U of 6.2 eV on Ni.", "The forces are those of the antiferromagnetic state that was calculated, at 0 K. Heat that the spins carry is left out, and so is their scattering of phonons. That scattering would lower the lattice's part, above all where the spins are disordered. In our test at 300 K, MnF₂, MnO and MnTe, and NiO and Fe₂O₃ with a U, came out at 0.7 to 1.4 times their measured conductivities, but Cr₂O₃ at 3.4 times.", "The strongest bonds set the cubic forces' share, which says little of a loosely held atom.", "The carriers' medians are weighted by the heat that each mode carries, and that of the free path needn't be the product of the other two. These medians follow whichever modes still carry the heat, so more scattering can raise them.", "Branches are counted from the lowest at each wavevector.", "The phonons' mesh has 225 wavevectors, and a listed mode's share of the heat is that of all its equivalent wavevectors together. The modes nearest Γ also stand for the longer waves that the mesh misses, so their shares, and those of the lowest frequencies, depend on the mesh. The four-phonon rates are sampled at random, so the lifetime and share of a mode that is scattered mostly that way can be far off.", "Tunnelling between branches is in the conductivity, and is left out of the shares of the heat and of the medians.", "An element's sites are numbered in the order in which the structure lists them.", "The heat capacity and the diffusivity too are the vibrations' alone.", "Wavevectors q are in the reciprocal axes of the conventional cell.", "The values leave out spin–orbit coupling.", "The remaining notes are on the crystal's structure and ground state.", "In our tests on oxides of divalent Mn or Ni, the gap in r²SCAN with a U was mostly too narrow, by up to 1.8 eV.", "r²SCAN+U can choose the wrong magnetic order, or give one to a crystal that really has none."], "caution": "Some of these results are doubtful; see the notes after them.", "structure": {"cell": {"a": 10.181, "c": 19.047}, "sites": [["Ni", "6c", 0, 0, 0.243], ["Te", "18f", 0.0637, 0.2331, 0.9089], ["Te", "18f", 0.0829, 0.238, 0.4047], ["O", "6c", 0, 0, 0.4127], ["O", "18f", 0.0028, 0.2528, 0.5523], ["O", "18f", 0.0551, 0.1936, 0.8127], ["O", "18f", 0.0554, 0.1833, 0.0698], ["O", "18f", 0.0932, 0.8894, 0.3066]], "relaxed_in": "r²SCAN+U (U = 2.4 eV on Ni)", "starting_structure": "a measured one from the Crystallography Open Database"}, "values": {"conductivity_W_per_m_K": 1.2, "conductivity_by_axis_W_per_m_K": {"a": 1.3, "b": 1.3, "c": 1.1}, "isotopically_pure_conductivity_W_per_m_K": 1.2, "conductivity_in_100_nm_grains_W_per_m_K": 1.1, "conductivity_by_axis_within_one_100_nm_grain_W_per_m_K": {"a": 1.2, "b": 1.2, "c": 0.96}, "frequency_below_which_heat_is_carried_in_100_nm_grains_cm-1": {"50%": 35, "90%": 218}, "percent_of_heat_by_the_lowest_three_branches_in_100_nm_grains": 74, "lattice_thermal_diffusivity_mm2_per_s": 0.44, "isochoric_heat_capacity_MJ_per_m3_K": 2.72, "heat_carriers": {"median_free_path_nm": 15, "median_speed_km_per_s": 2.3, "median_lifetime_ps": 5.8, "percent_of_heat_capacity_that_carries_half_the_heat": 0.25}, "frequency_below_which_heat_is_carried_cm-1": {"50%": 34, "90%": 165}, "percent_of_heat_by_frequency_cm-1": {"0 to 50": 76, "50 to 100": 10, "100 to 150": 3, "150 to 200": 2, "200 to 250": 1, "250 to 300": 1, "300 to 350": 2, "over 350": 4}, "percent_of_heat_by_branch": {"1": 20, "2": 31, "3": 27, "4": 1, "5": 1, "6": 1, "7 to 120": 19}, "modes_that_carry_the_most_heat": [{"branch": 3, "at": "q = (1/5, 0, 0)", "equivalent_wavevectors": 6, "frequency_cm-1": 31, "speed_km_per_s": 3.7, "lifetime_ps": 9.1, "percent_of_heat": 8.3}, {"branch": 2, "at": "q = (1/5, 0, 0)", "equivalent_wavevectors": 6, "frequency_cm-1": 20, "speed_km_per_s": 2.5, "lifetime_ps": 17, "percent_of_heat": 7.0}, {"branch": 3, "at": "q = (0, 0, 1/3)", "equivalent_wavevectors": 2, "frequency_cm-1": 26, "speed_km_per_s": 4.3, "lifetime_ps": 17, "percent_of_heat": 5.7}, {"branch": 2, "at": "q = (0, 1/5, 1/3)", "equivalent_wavevectors": 6, "frequency_cm-1": 26, "speed_km_per_s": 2.6, "lifetime_ps": 12, "percent_of_heat": 4.7}, {"branch": 2, "at": "q = (1/5, 0, 1/3)", "equivalent_wavevectors": 6, "frequency_cm-1": 26, "speed_km_per_s": 2.7, "lifetime_ps": 11, "percent_of_heat": 4.4}, {"branch": 3, "at": "q = (0, 1/5, 1/3)", "equivalent_wavevectors": 6, "frequency_cm-1": 35, "speed_km_per_s": 3.5, "lifetime_ps": 6.4, "percent_of_heat": 4.2}, {"branch": 1, "at": "q = (1/5, 0, 0)", "equivalent_wavevectors": 6, "frequency_cm-1": 15, "speed_km_per_s": 1.9, "lifetime_ps": 15, "percent_of_heat": 3.7}, {"branch": 3, "at": "q = (1/5, 0, 1/3)", "equivalent_wavevectors": 6, "frequency_cm-1": 35, "speed_km_per_s": 3.2, "lifetime_ps": 5.9, "percent_of_heat": 3.3}], "heat_capacity_weighted_anharmonic_linewidth_percent_of_frequency": 7.3, "cubic_forces_at_classical_thermal_displacements_percent_of_harmonic": 21, "four_phonon_percent_of_heat_carrying_phonons_scattering": 15, "tunnelling_percent_of_conductivity": 54}, "ground_state": {"method": "r²SCAN+U", "program": "dft", "energy_above_hull_meV_per_atom": 7, "magnetic_order": "antiferromagnetic"}, "notes_on_the_results": {"notes": ["The conductivity would be 9% higher without four-phonon scattering, and unchanged in the relaxation-time approximation.", "Our own correction for the longest sound waves, which phono3py's mesh samples poorly, gives 9% of the conductivity.", "The grains' walls are taken to scatter every phonon. The conductivity in grains includes 0.64 W/(m K) of tunnelling, which was calculated again with the walls' scattering added to the modes' widths. The values by axis within one grain include tunnelling.", "Tunnelling isn't calculated again for the mean values without four-phonon scattering and with one isotope of each element, but is held at 0.64 W/(m K).", "By the fitted force constants, the lowest optical mode at Γ is 55 cm⁻¹, moving the atoms mostly perpendicular to c, with 86% of its kinetic energy on Te (45% on Te2 and 41% on Te1) and 14% on O; and the lowest mode of the waves that double the cell, at q = (1/2, 0, 1/2), is 41 cm⁻¹, moving the atoms mostly perpendicular to c, with 83% of its kinetic energy on Te (49% on Te2 and 34% on Te1) and 15% on O. A mode can be low because its atoms are heavy, so these shares needn't show which atom is held most loosely.", "At 600 K its phonons are strongly damped. Heat then also shifts their frequencies, which is left out, and can change the value by a third or more.", "A separate calculation of its harmonic spectrum, by frozen waves, found no imaginary mode at its own wavevectors."]}, "run_times": {"this_property": ["Drawing of randomly displaced supercells: 4 s on 4 vCPUs (AMD EPYC).", "r²SCAN+U single point, 52 runs (spin-polarised): from 31 s (120 atoms, 2 k-points) to 4.2 min (200 atoms, 4 k-points) on 16 vCPUs (AMD EPYC), summing to 68 min.", "PBEsol+U single point, 2 runs (40 atoms, spin-polarised): 17 s (3×3×3 k-mesh) and 39 s (80 k-points) on 16 vCPUs (AMD EPYC).", "PBEsol+U relaxation (40 atoms, 3×3×3 k-mesh, spin-polarised, 9 steps): 44 s on 16 vCPUs (AMD EPYC).", "PBEsol+U single point with band energies, 3 runs (40 atoms, 80 k-points, spin-polarised): from 93 s (bands at 45 k-points) to 1.8 min (bands at 53 k-points) on 16 vCPUs (AMD EPYC), summing to 5.0 min.", "PBEsol+U DFPT permittivity and Born charges with their ground state (40 atoms, 32 k-points, further k-points of its own for the field's response, spin-polarised): 3.0 min on 16 vCPUs (AMD EPYC).", "phono3py and FourPhonon, phonon Boltzmann transport with three-phonon scattering and randomly sampled four-phonon processes, after a fit of force constants to given forces (40 atoms, 225 three-phonon q-points): 12 min on 16 vCPUs (AMD EPYC).", "Together these used 24 vCPU-hours."]}}